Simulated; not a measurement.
{"formula": "AuSn2S", "space_group": "R-3m", "property": "Mössbauer parameters", "of": {"nucleus": "197Au"}, "method": {"name": "r²SCAN", "program": "dft", "known_error": "Those of linear gold(I) were 11 to 38% too small, and those of square-planar gold(III) up to 1.9 mm/s off, most of all where the measured one is near zero."}, "notes": ["Spin–orbit coupling is left out, which can move the gradients at and beside Au and Sn. In our tests it moved some heavy elements' by next to nothing, and Bi's in Bi₂Se₃ by over half.", "The line was fitted to shifts from −1.47 to +2.45 mm/s, so one outside that range may be further off."], "structure": {"cell": {"a": 3.834, "c": 21.564}, "sites": [["Au", "3a", 0, 0, 0], ["Sn", "6c", 0, 0, 0.2509], ["S", "3b", 0, 0, 0.5]], "relaxed_in": "r²SCAN", "starting_structure": "a calculated one from the Alexandria database"}, "values": {"sites": {"Au": {"isomer_shift_mm_per_s": null, "quadrupole_splitting_mm_per_s": -2.46, "Vzz_1e21_V_per_m2": -23.2, "asymmetry": 0, "Vzz_axis": "along c"}}}, "ground_state": {"method": "r²SCAN", "program": "dft", "energy_above_hull_meV_per_atom": 102, "magnetic_order": "none"}, "notes_on_the_results": {"notes": ["The parameters are for atoms at rest. Velocities are for the γ ray of 77.3 keV. The splitting has the sign of eQVzz, for the ground level's tabulated quadrupole moment Q of +547 mb (Stone, IAEA, INDC(NDS)-0833, 2021).", "At Au the isomer shift comes out as +5.63 mm/s.", "By Löwdin's projections in the DFT code, Au's d orbitals hold 9.62 electrons, and dxy + dx²−y² − (dxz + dyz)/2 − dz² is +0.04, with z along the axis of Vzz. These counts move charge from anions to cations, so they compare only between sites with like neighbours, and to about 0.03 electron. A positive imbalance makes Vzz more positive, but uneven p orbitals, which aren't counted, often outweigh it.", "The isomer shift is against a source in Pt, from the density at the nucleus by a straight line that is fitted to the measured shifts of 12 sites. It misses those by nearly a fifth of their range, so the shift isn't given as a value."]}, "run_times": {"this_property": ["r²SCAN single point with electric field gradients (4 atoms, 13,500 k-points): 2.2 min on 4 vCPUs (Intel Xeon).", "r²SCAN single point with electric field gradients on a coarser k-mesh as a check (4 atoms, 4,624 k-points): 68 s on 4 vCPUs (Intel Xeon).", "r²SCAN single point (4 atoms, 2,700 k-points): 17 s on 4 vCPUs (AMD EPYC).", "Together these used 15 vCPU-minutes."]}}